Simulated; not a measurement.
{"formula": "CaAgP", "space_group": "P-62m", "property": "point defect", "of": {"defect": "Ca on Ag's site"}, "method": {"name": "HSE06 supercell at one k-point, with the atoms held where r²SCAN left them after a search in PBEsol, and corrected for its size", "program": "VASP 6.6.1, with our DFT code for the band gap and the permittivities, and pydefect 0.10.1 for the correction", "known_error": "This sort of defect wasn't checked systematically, but donors' levels deeper than 0.1 eV were 0.3 eV from measured ones on average, and anion vacancies' 0.5 eV; those tests had no host whose gap r²SCAN closes."}, "notes": ["Charges from +1 to −1 were calculated, in a supercell of 54 atoms whose images lie 10.9 Å apart. There, at one mean-value k-point, away from Γ, VASP relaxed eight defect structures with PBEsol, and then, with r²SCAN, the best at each charge that the defect held. A relaxation stops, often at its first step in the second functional, once it is predicted to gain under 4 meV more in the first or 8 meV in the second, and that gain is counted. One that runs out of steps may have up to 50 meV left. The size correction (after Kumagai and Oba) uses a static permittivity of 18 to 25 by axis, from our DFT code's perturbation theory with r²SCAN. That functional gives this crystal next to no gap, so the permittivity is a rough one, from a coarse k-mesh that avoids the points of high symmetry.", "A shallow level's depth isn't the hybrid's own, since the model takes its mass and permittivity from the study in r²SCAN."], "caution": "Some of these results are doubtful; see the notes after them.", "structure": {"cell": {"a": 7.031, "c": 4.184}, "sites": [["Ca", "3f", 0.4119, 0, 0], ["Ag", "3g", 0.7482, 0, 0.5], ["P", "1a", 0, 0, 0], ["P", "2d", "1/3", "2/3", 0.5]], "relaxed_in": "r²SCAN", "starting_structure": "a measured one from the Crystallography Open Database"}, "values": {"host_band_gap_eV": 0.15, "stable_charges": [1, 0], "transition_levels": [{"charges": "+1/0", "above_valence_band_eV": 0.15, "below_conduction_band_eV": 0.0, "kind": "shallow donor"}]}, "ground_state": {"method": "r²SCAN", "program": "our DFT code", "energy_above_hull_meV_per_atom": 0, "magnetic_order": "none"}, "notes_on_the_results": {"notes": ["VASP then ran HSE06 on two of the defect's structures and on the perfect cell, with the atoms held. Those are the states that were stable in r²SCAN or might become so, and the hybrid hasn't tested any other charge. The valence-band top is the perfect cell's highest level, moved by r²SCAN's step from its k-point to the true top, and the gap of 0.2 eV is HSE06's by our DFT code.", "As the Fermi level rises through the gap, the defect's charge goes from +1 to 0. (+1/0) is shallow: no deeper state of its electron was found, and a hydrogen-like model with a calculated band mass of 0.18 free-electron masses binds it by under 0.01 eV. No negative state was found to be stable in the gap.", "Counting from the valence-band top, the study from r²SCAN's energies, in the same gap, has (+1/0) shallow, under 0.01 eV from the conduction-band bottom by a hydrogen-like model.", "At a charge of +1, it has 4 P at 2.74 to 2.81 Å, 2 Ag at 3.05 Å and 2 Ca at 3.35 Å, where Ag had 4 P at 2.68 to 2.74 Å, 2 Ag at 3.07 Å and 2 Ca at 3.16 Å.", "In HSE06 some of the charge is in a band at a charge of 0, so that state is left out.", "At a charge of −1 the extra electrons spread widely from each of the search's usual starting structures that settled in PBEsol, whose conduction band lies too low. So three distorted starting structures were relaxed again at a k-point where that band lies 0.14 eV higher. None gave a settled structure with those electrons localised in the gap. A DX centre isn't ruled out.", "These further numbers aren't settled. A state at a charge of 0 isn't counted, since some of the charge is in a band. If it is counted, then by HSE06's own states, at +1 and 0, (+1/0) lies 0.92 eV inside the conduction band. The energy of so spread an electron depends on the cell. At its one k-point, the perfect crystal's lowest empty level lies 1.17 eV above the conduction-band bottom, and the electron gains up to 0.12 eV by exchange with itself.", "With so narrow a gap in r²SCAN the bands are far from parabolic, so the band mass is rough, and so is a shallow level's depth. Only the nearest neighbours are listed, so longer bonds may be left out.", "In r²SCAN the crystal's bands meet or nearly do, so its step to the valence-band top is rough.", "The remaining notes are on the crystal's structure and ground state.", "The ground state's bands, in r²SCAN, touch or overlap only slightly, and that functional can close a real gap."]}, "run_times": {"this_property": ["Our DFT code, r²SCAN single point (9 atoms, 96 k-points): 9 s on 4 vCPUs (AMD EPYC).", "Our DFT code, HSE06 single point with band energies, 3 runs (9 atoms, 112 k-points): from 54 s (bands at 1 k-point) to 71 s (bands at 3 k-points) on 16 vCPUs (AMD EPYC), summing to 3.1 min.", "Our DFT code, r²SCAN single point with band energies (9 atoms, 112 k-points, bands at 4 k-points): 10 s on 4 vCPUs (AMD EPYC).", "Our DFT code, r²SCAN DFPT permittivity and Born charges with their ground state (9 atoms, 54 k-points): 4.7 min on 4 vCPUs (AMD EPYC).", "Our DFT code, r²SCAN DFPT Γ-point phonons with their ground state (9 atoms, 54 k-points): 16 min on 4 vCPUs (AMD EPYC).", "pydefect, finite-size charge corrections, 8 runs: 2 to 3 s each on 4 vCPUs (AMD EPYC), summing to 17 s.", "Its runs, timed or not, include those on the perfect crystal, and the semilocal search for the defect's structures."]}}